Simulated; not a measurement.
{"formula": "U2W2C3", "space_group": "C2/m", "property": "altermagnetism and spin splitting", "method": {"name": "r²SCAN", "program": "dft", "known_error": "Its classing of a given order agreed with a second analysis for all 137 antiferromagnets in our tests, so it is as sure as the calculated order and structure."}, "notes": ["These values belong to the calculated collinear order, which may well not be the real one, and another order would have others.", "The values leave out spin–orbit coupling.", "The remaining notes are on the crystal's structure and ground state.", "A partly filled 5f shell has several states in r²SCAN, and a calculation can end in one that is up to 0.1 eV per atom above the lowest, with another gap and another ranking of the magnetic orders. In our tests, r²SCAN's volumes for metals with moments on uranium ran from 4% too small to 7% too large. In our tests against measurement, r²SCAN bound uranium's carbides too weakly, by 0.05 to 0.3 eV per atom, and most where they have least carbon.", "The moments on uranium are the spins alone, without the orbital moment, which opposes the spin and is usually as large or larger. The real moments on uranium, and their order, may be quite different, and in many such metals they vanish.", "DFT can miss strong correlation in the 5f bands of uranium, so the real states at the Fermi level may be quite different.", "r²SCAN can give a metal moments that are too large, or that the real one lacks, and can choose the wrong order."], "structure": {"cell": {"a": 11.402, "b": 3.228, "c": 5.637, "beta": 104.27}, "sites": [["U", "4i", 0.397, 0, 0.663], ["W", "4i", 0.1553, 0, 0.8777], ["C", "2a", 0, 0, 0], ["C", "4i", 0.2567, 0, 0.2588]], "relaxed_in": "r²SCAN", "starting_structure": "a calculated one from the Materials Project"}, "values": {"is_altermagnet": false, "largest_spin_moment_within_a_sphere_μB": 1.45}, "ground_state": {"method": "r²SCAN", "program": "dft", "energy_above_hull_meV_per_atom": 129, "magnetic_order": "antiferromagnetic"}, "notes_on_the_results": {"notes": ["In the calculated order, spins are parallel out to 3.23 Å, and opposed in all of the U–U pairs at 3.32 Å and in none at 3.76 Å. The real crystal's pattern can be another.", "It isn't an altermagnet, since a translation takes one spin's atoms to the other's, which makes the two spins' bands the same at every k-point. None of the orders that were searched is one."]}}